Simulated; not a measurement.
{"formula": "Ni6AuZnN2", "space_group": "Fm-3m", "property": "magnetic ground state among collinear orders", "method": {"name": "r²SCAN", "program": "dft", "known_error": "On metals of V to Ni other than oxides and halides in our tests, it told rightly whether a magnet has a net moment or is an antiferromagnet in 82 of 96, made strong magnets' net moments 14% too large on average, and gave moments to 13 of 22 that have no magnetic order. Its competing phases and elements may have used any of our builds. Put on one zero, their energies agreed within 0.13 meV per atom in nine of ten, but about one magnetic run in fifty ended in another state."}, "notes": ["The moments are spins alone, and a site's is that within a sphere whose radius is about 0.4 of its atom's shortest bond.", "The values with spin–orbit coupling rest on a further run, with no atom moved and the spins started along c. All the others leave it out."], "caution": "Some of these results are doubtful; see the notes after them.", "structure": {"cell": {"a": 7.528}, "sites": [["Ni", "24d", 0, 0.25, 0.25], ["Au", "4a", 0, 0, 0], ["Zn", "4b", 0.5, 0.5, 0.5], ["N", "8c", 0.25, 0.25, 0.25]], "relaxed_in": "r²SCAN", "starting_structure": "a calculated one, made by putting other elements into a structure from the Materials Project or the Crystallography Open Database and relaxing it with the learned potential PET-OMat"}, "values": {"magnetic_order": "ferromagnetic", "kind_of_order_is_decided_in_this_method": false, "net_moment_μB_per_formula_unit": 0.46, "magnetisation_T": 0.05, "site_moments_μB": {"Ni": 0.07}, "spin_polarisation_at_fermi_level_percent": -31, "with_spin_orbit": {"net_spin_moment_μB_per_formula_unit": 0.29}, "without_it_on_the_same_k_points": {"net_spin_moment_μB_per_formula_unit": 0.36}, "list_of_orders": [{"order": "parallel spins", "energy_meV_per_magnetic_atom": 0}, {"order": "no moments", "energy_meV_per_magnetic_atom": 0.9}]}, "ground_state": {"method": "r²SCAN", "program": "dft", "energy_above_hull_meV_per_atom": 4}, "notes_on_the_results": {"notes": ["By their coarse meshes of k-points, the list's energies can be several meV off.", "The polarisation is averaged over about 0.1 eV, and is negative since it favours the minority spin.", "The magnetic order is undecided, since the lowest states are too close to rank with confidence. One of them has no moments, and the values are for another. The pairs that N bridges at over 140° are Ni–N–Ni at 3.76 Å (180°). DFT often gives a metal weak moments that the real one lacks, so this one's may not be real.", "This is the lowest state found from seven collinear starts. The list's distances and energies, per Ni, are from rougher runs with fewer k-points, on the structure relaxed from parallel spins. With the full k-points, and relaxed only where that promised a gain, the best other state lies 0.3 meV per Ni higher."]}}